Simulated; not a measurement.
{"formula": "Zr2MnGa", "space_group": "P4/mmm", "property": "optical response and colour of a metal", "method": {"name": "r²SCAN", "program": "dft", "known_error": "In our tests on 21 metals, its reflectance near 633 nm missed the measured one by 4 percentage points in the median, but by 19 to 28 in copper, TiN and AuAl₂, and in an earlier test by 38 in VN."}, "notes": ["The spectrum is that of independent particles, without local fields or spin–orbit coupling. The free electrons' damping isn't calculated, but taken as 0.1 eV. The transitions between bands are smeared by 0.1 eV, and their lifetimes, which would smooth peaks and dips, are left out.", "A reflectance is a flat surface's at normal incidence, and the colour is that of its mirror reflection in daylight. They and ε are means over polarisations. The film is free-standing and has that mean ε, and the sunlight is AM1.5G. The sphere is far smaller than the wavelength, and a value for a range is a mean over photon energy.", "These are the figures of the magnetic order that is given, and can change much with that order. The plasma energy and colour can be far off if the moments are false.", "The lowest plasmon is taken as the first energy at which ε₁ rises through zero with an ε₂ under 2, or under 5 if that zero is sharp. The strongest peak of energy loss can lie far higher. Over 8 eV ε₁ often grazes zero, so the plasmon can be many eV wide, and another zero could have counted. Its energy hasn't been tested against measurement.", "The remaining notes are on the crystal's structure and ground state.", "r²SCAN can give a metal moments that are too large, or that the real one lacks, and can choose the wrong order."], "caution": "The crystal's structure or ground state is in some doubt; see the notes after the results.", "values": {"unscreened_plasma_energy_of_free_electrons_eV": 2.87, "least_unscreened_plasma_energy_over_polarisations_eV": 1.64, "polarisation_of_plasmon_and_onset": "across c", "lowest_plasmon_eV": 15.54, "interband_onset_eV": null, "reflectance_percent": {"450 nm": 48, "550 nm": 54, "633 nm": 58, "650 nm": 59}, "permittivity_at_633_nm": {"ε1": -3.6, "ε2": 21}, "interband_ε2": {"0.5 eV": 38, "0.75 eV": 57, "1 eV": 49, "1.25 eV": 47, "1.5 eV": 30, "2 eV": 20, "3 eV": 15, "5 eV": 8.7}, "plasmonic_quality_−ε1/ε2_at_633_nm": 0.17, "colour_CIELAB": {"L*": 78, "a*": 2, "b*": 5, "C*": 6}, "sunlight_absorbed_by_an_opaque_piece_percent": 41, "daylight_through_a_10_nm_film_percent": 24, "width_of_hyperbolic_range_eV": 0.0, "absorption_of_a_small_sphere_in_water_um2_per_um3": {"400 to 700 nm": 15, "700 to 1350 nm": 4.0}, "mean_interband_ε2_from_800_to_2500_nm": 46}, "structure": {"cell": {"a": 3.11, "c": 7.83}, "sites": [["Zr", "2g", 0, 0, 0.2522], ["Mn", "1c", 0.5, 0.5, 0], ["Ga", "1d", 0.5, 0.5, 0.5]], "relaxed_in": "r²SCAN", "starting_structure": "a calculated one from the Alexandria database"}, "ground_state": {"method": "r²SCAN", "program": "dft", "energy_above_hull_meV_per_atom": 142, "magnetic_order": "antiferromagnetic"}, "notes_on_the_results": {"notes": ["The free electrons' plasma energy is 2.87 eV (3.3 across c and 1.6 along c). The plasmon is given for light polarised across c, where the crystal conducts best. That polarisation's ε₁ first rises through zero at 0.43 eV, but with an ε₂ of 44 that is too damped to count as a plasmon. The lowest zero that is sharp, or has little loss, is the plasmon at 15.54 eV.", "Up to 8 eV, the mean ε₂ of the transitions between bands has a local peak of 60 at 1.1 eV. For light polarised across c, the ε₂ of the transitions between bands is already over 1 at 0.3 eV, the lowest energy that is looked at, so no onset is given. A clear window, in which it stays under 1 just above the plasmon, is looked for only where the plasmon lies under 5 eV.", "The absorption of a small sphere of it in water has no strong, clear peak between 0.5 and 5 eV, but rises to 60 μm² per μm³ by 5 eV. The sphere's plasmon needs ε₁ near −3.5 and a small ε₂.", "From 3.46 eV to 4.22 eV, ε₁ is negative for one polarisation and positive for another, and that is the widest of several such stretches. But to count as hyperbolic it has to be larger in size than ε₂ in both, and no such range is 0.05 eV wide. Within that stretch it comes nearest at 4.12 eV, where ε is −3.9 + 14i across c and 1.0 + 11i along c.", "The remaining notes are on the crystal's structure and ground state.", "The crystal's relaxation moved far from the starting structure."]}, "run_times": {"this_property": ["r²SCAN single point with independent-particle optics (8 atoms, 576 k-points, 288-point k-mesh for the optics, 128 bands, k·p interpolation between the k-points, spin-polarised): 5.6 min on 4 vCPUs (Intel Xeon)."]}}